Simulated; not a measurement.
{"material": "amorphous SiO₂/largely crystalline HfO₂ with an oxide layer of 50% Ge and 50% La", "family": "dipole layers between amorphous silica and largely crystalline hafnia", "design": {"dopant": "Ge", "codopant": "La", "share": 50}, "added_cations_1e14_per_cm2": {"Ge": 3.63, "La": 3.63}, "method": "Learned potentials made this structure. NEP89 quenched the two films, and PET-MAD relaxed them, and then, with every mass set to 25 u, melted the middle of the stack at 5000 K, held it at 3200 K for 4.5 ps, cooled it to 1400 K in 9 ps and then to 100 K, and relaxed it. r²SCAN at 500 eV (PAW, Γ point, dipole correction) then relaxed it for up to 12 steps, towards 0.12 eV/Å. Atoms tagged 0 stayed where the potentials put them, and those tagged 2 moved as one body. The undoped stacks' and crystalline oxides' values were calculated beforehand in the DFT code, with the same PAW files. A threshold shift is the vacuum step of a blank, which is the same stack with a layer of HfO₂, less this stack's.", "check_against_measurements": "This method missed its check: for six elements, differences between mean shifts were 0.32 V off, where 0.25 was allowed and predicting no change gives 0.44. That supports a large change's direction, and not its size. The other quantities are unchecked. No measured shift was compared for Ge.", "limits": "There is no silicon channel, gate metal or fixed charge, and the layer was put at the interface by hand. The potentials have no explicit long-range electrostatics. PET-MAD's energies favour large dipoles more than r²SCAN's do, so it probably exaggerates differences between layers. The slab's free faces can set its gap. The melt's height is fixed by an assumed volume for each oxide, which the added thickness mostly repeats.", "note": "This is one small glass. Its step scatters from glass to glass by 0.6 to 1.2 V, depending on the layer, so only the mean of many is a prediction. A state's shares are as the DFT code divides it among the atoms, and another division would give other shares.", "zero_of_the_shifts": "The blank only adds HfO₂ to HfO₂, which should shift nothing, yet its vacuum step lies 0.26 ± 0.05 V from that of the stack with no layer, for an unknown cause. So the zero of these shifts is unsure by about that much, and those from the blank were mostly more negative than the measured ones.", "threshold_shift_of_all_cells_V": {"mean": -0.325, "standard_error": 0.071, "cells": 128, "mean_from_the_stack_with_no_layer": -0.06}, "r2SCAN": {"vacuum_step_hafnia_less_silica_eV": -2.119, "slab_gap_eV": 3.19, "highest_filled_state_shares": {"Si": 0.08, "O": 0.92, "Hf": 0.0, "Ge": 0.0, "La": 0.0}, "lowest_empty_state_shares": {"Si": 0.0, "O": 0.21, "Hf": 0.11, "Ge": 0.04, "La": 0.64}, "threshold_shift_V": 0.097, "largest_force_left_eV_per_angstrom": 0.116, "dopants": {"Ge": {"effective_coordination_number": 4.38, "oxygen_bond_angstrom": 1.799, "share_of_its_oxygens_on_Si": 0.13, "share_of_its_oxygens_on_Hf": 0.67}, "La": {"effective_coordination_number": 4.92, "oxygen_bond_angstrom": 2.44, "share_of_its_oxygens_on_Si": 0.61, "share_of_its_oxygens_on_Hf": 0.33}}, "Si_O_Si_bridges": 41, "oxygens_on_one_Si": 13, "O_O_bonds": 0}, "structure_from_the_learned_potentials": {"cell_angstrom": [10.5, 10.5, 29.0], "elements": "Si O Si O Si O Si Si O O O Si O Si O O O Si O O O O Si O Si O O O O Si O O O O O O Si Si Si Si Si O O O O O Si O O O O O O O O O Si O O O Si Si O O O Si O Si O O Si Si O O Hf Hf O O Hf O Hf O O O O Hf Hf O Hf O Hf O O Hf O O O O O Hf O Hf O O O O Hf O O O O Hf O O Hf O O Hf Hf O O Hf O Hf Hf O Hf O O O Hf O O O Hf O O O O O O Hf Hf O O Ge O O O O O O La La Ge O La O Ge O O O O O Ge La", "tags": "0101000011111101111111011001100100101110100001111000001000010100110100101212211221211221122211122111212111112212111122111222121212212212221212221111111111111111111111", "positions_angstrom": [[3.743, 9.258, 7.14], [4.917, 3.514, 10.91], [0.996, 9.025, 6.299], [3.436, 1.441, 10.629], [5.669, 6.847, 7.307], [3.729, 0.395, 7.354], [1.188, 6.043, 5.98], [9.689, 3.949, 5.748], [7.322, 9.724, 11.997], [7.732, 7.551, 13.377], [7.191, 2.917, 11.925], [8.731, 1.307, 9.162], [1.455, 7.727, 10.292], [1.46, 3.964, 10.637], [6.398, 7.084, 8.732], [5.972, 4.536, 15.864], [1.259, 8.268, 16.98], [5.376, 3.752, 14.57], [0.222, 4.669, 9.823], [8.966, 0.017, 10.07], [1.732, 5.066, 11.794], [8.374, 7.979, 10.317], [3.985, 4.706, 6.101], [9.373, 4.311, 12.156], [1.91, 0.99, 11.015], [5.349, 4.508, 5.175], [6.988, 3.467, 7.009], [8.951, 2.549, 10.161], [2.68, 3.751, 9.594], [10.188, 5.199, 8.414], [9.614, 4.097, 7.376], [9.93, 9.057, 12.001], [8.946, 6.193, 8.698], [3.477, 3.138, 6.339], [1.561, 0.279, 12.466], [4.702, 2.614, 8.421], [6.15, 4.093, 11.737], [6.573, 8.444, 12.672], [3.969, 2.795, 9.861], [4.295, 1.884, 7.037], [8.806, 2.856, 11.773], [2.595, 9.152, 5.991], [4.532, 5.652, 7.351], [8.241, 4.316, 5.043], [0.747, 9.041, 7.91], [1.1, 2.421, 11.084], [8.224, 7.641, 8.69], [4.269, 6.195, 10.112], [8.266, 8.704, 7.605], [8.18, 1.117, 6.005], [0.695, 7.567, 5.632], [9.844, 1.242, 8.014], [0.072, 10.287, 5.811], [0.232, 5.026, 5.162], [1.57, 10.358, 9.923], [2.716, 5.594, 5.576], [6.854, 4.629, 5.857], [5.634, 1.477, 6.224], [7.288, 1.22, 8.415], [1.814, 5.029, 19.459], [9.772, 1.103, 6.363], [8.629, 9.409, 11.111], [5.046, 8.304, 6.804], [3.22, 8.6, 8.534], [5.779, 7.726, 11.418], [5.78, 6.545, 10.285], [6.85, 6.189, 6.367], [1.719, 8.882, 9.204], [0.929, 5.877, 7.591], [10.278, 2.436, 5.564], [0.679, 9.484, 13.003], [7.044, 1.832, 6.919], [5.335, 8.812, 13.642], [3.002, 2.991, 21.944], [0.032, 4.648, 18.564], [1.753, 6.483, 23.531], [5.856, 4.737, 23.955], [3.776, 7.029, 17.928], [2.79, 9.822, 19.906], [0.607, 4.734, 23.957], [1.754, 2.985, 23.531], [3.777, 1.169, 20.129], [8.252, 2.984, 21.945], [9.385, 1.04, 20.153], [6.515, 1.178, 19.942], [9.665, 8.233, 22.427], [7.004, 2.986, 23.531], [6.24, 7.967, 16.446], [10.036, 1.472, 14.633], [0.609, 8.234, 23.951], [4.416, 8.237, 22.426], [5.531, 9.987, 22.141], [4.189, 4.754, 20.281], [2.936, 3.169, 19.786], [9.34, 1.702, 12.776], [0.609, 1.236, 23.954], [8.25, 6.488, 21.944], [9.752, 6.678, 18.316], [1.74, 8.017, 19.804], [5.641, 8.129, 18.404], [3.05, 4.739, 23.903], [8.328, 6.534, 19.84], [0.279, 6.482, 22.141], [0.294, 3.397, 14.645], [4.3, 8.231, 20.262], [8.676, 5.14, 16.065], [7.866, 10.208, 19.849], [9.458, 8.31, 20.325], [0.281, 2.986, 22.14], [3.0, 9.985, 21.943], [1.149, 10.428, 18.997], [9.666, 4.733, 22.428], [9.186, 3.218, 18.001], [5.136, 0.415, 16.119], [10.198, 1.368, 18.258], [10.386, 9.928, 14.368], [8.301, 1.239, 23.902], [1.752, 9.984, 23.528], [0.115, 8.575, 18.66], [1.145, 2.752, 18.833], [3.812, 9.614, 18.11], [9.666, 1.236, 22.427], [5.858, 1.235, 23.956], [7.002, 6.486, 23.53], [5.281, 1.118, 18.421], [3.051, 8.236, 23.901], [3.122, 6.472, 19.852], [3.05, 1.237, 23.896], [3.723, 8.631, 15.488], [8.298, 4.737, 23.899], [4.416, 4.737, 22.428], [6.565, 2.209, 17.277], [8.301, 8.236, 23.903], [8.25, 9.987, 21.945], [7.363, 4.169, 17.212], [5.53, 2.986, 22.142], [3.001, 6.486, 21.944], [5.859, 8.238, 23.954], [3.908, 2.733, 18.113], [0.277, 9.984, 22.141], [7.003, 8.098, 19.823], [4.418, 1.236, 22.425], [7.004, 9.986, 23.532], [5.53, 6.488, 22.14], [0.9, 4.923, 16.69], [10.258, 4.933, 15.304], [9.188, 9.943, 18.083], [8.502, 1.665, 15.762], [9.504, 4.92, 20.286], [10.226, 6.384, 14.348], [7.032, 5.615, 18.557], [0.672, 1.343, 16.425], [3.094, 6.992, 11.88], [8.685, 8.022, 15.35], [5.459, 9.243, 15.383], [3.801, 3.504, 14.717], [2.356, 3.001, 16.259], [7.187, 10.008, 15.107], [2.964, 8.363, 16.987], [6.194, 2.339, 14.422], [6.414, 9.92, 18.253], [6.743, 5.368, 10.859], [5.63, 4.629, 13.185], [1.519, 8.138, 13.089], [6.768, 1.225, 15.644], [10.039, 6.368, 11.921]]}, "structure_after_r2SCAN": {"cell_angstrom": [10.5, 10.5, 29.0], "elements": "Si O Si O Si O Si Si O O O Si O Si O O O Si O O O O Si O Si O O O O Si O O O O O O Si Si Si Si Si O O O O O Si O O O O O O O O O Si O O O Si Si O O O Si O Si O O Si Si O O Hf Hf O O Hf O Hf O O O O Hf Hf O Hf O Hf O O Hf O O O O O Hf O Hf O O O O Hf O O O O Hf O O Hf O O Hf Hf O O Hf O Hf Hf O Hf O O O Hf O O O Hf O O O O O O Hf Hf O O Ge O O O O O O La La Ge O La O Ge O O O O O Ge La", "tags": "0101000011111101111111011001100100101110100001111000001000010100110100101212211221211221122211122111212111112212111122111222121212212212221212221111111111111111111111", "positions_angstrom": [[3.743, 9.258, 7.14], [5.002, 3.439, 10.866], [0.996, 9.025, 6.299], [3.424, 1.437, 10.637], [5.669, 6.847, 7.307], [3.729, 0.395, 7.354], [1.188, 6.043, 5.98], [9.689, 3.949, 5.748], [7.342, 9.769, 11.94], [7.726, 7.599, 13.322], [7.208, 3.042, 12.114], [8.723, 1.338, 9.151], [1.458, 7.689, 10.284], [1.464, 3.953, 10.632], [6.398, 7.084, 8.732], [5.976, 4.506, 15.706], [1.232, 8.123, 16.877], [5.09, 3.901, 14.496], [0.233, 4.666, 9.813], [9.012, 0.064, 10.058], [1.738, 5.046, 11.796], [8.384, 8.012, 10.28], [3.985, 4.706, 6.101], [9.435, 4.31, 12.122], [1.895, 0.985, 11.004], [5.349, 4.508, 5.175], [6.988, 3.467, 7.009], [8.83, 2.61, 10.134], [2.708, 3.758, 9.618], [10.188, 5.199, 8.414], [9.614, 4.097, 7.376], [9.956, 9.062, 11.935], [8.946, 6.193, 8.698], [3.477, 3.138, 6.339], [1.553, 0.309, 12.476], [4.702, 2.614, 8.421], [6.126, 4.137, 11.737], [6.581, 8.497, 12.605], [3.977, 2.776, 9.859], [4.295, 1.884, 7.037], [8.787, 2.894, 11.75], [2.595, 9.152, 5.991], [4.532, 5.652, 7.351], [8.241, 4.316, 5.043], [0.747, 9.041, 7.91], [1.07, 2.408, 11.031], [8.22, 7.644, 8.665], [4.267, 6.186, 10.147], [8.248, 8.682, 7.561], [8.18, 1.117, 6.005], [0.695, 7.567, 5.632], [9.844, 1.242, 8.014], [0.072, 10.287, 5.811], [0.232, 5.026, 5.162], [1.575, 10.323, 9.941], [2.716, 5.594, 5.576], [6.854, 4.629, 5.857], [5.634, 1.477, 6.224], [7.288, 1.22, 8.415], [1.751, 4.866, 19.351], [9.772, 1.103, 6.363], [8.654, 9.441, 11.065], [5.046, 8.304, 6.804], [3.22, 8.6, 8.534], [5.785, 7.766, 11.373], [5.778, 6.56, 10.274], [6.85, 6.189, 6.367], [1.72, 8.857, 9.206], [0.929, 5.877, 7.591], [10.278, 2.436, 5.564], [0.653, 9.517, 12.981], [7.044, 1.832, 6.919], [5.356, 8.89, 13.573], [2.928, 2.814, 21.821], [-0.018, 4.491, 18.423], [1.679, 6.306, 23.408], [5.782, 4.561, 23.831], [3.754, 6.844, 17.809], [2.759, 9.651, 19.776], [0.533, 4.557, 23.834], [1.68, 2.808, 23.407], [3.746, 1.004, 20.015], [8.177, 2.808, 21.822], [9.304, 0.862, 20.091], [6.49, 1.043, 19.79], [9.591, 8.056, 22.303], [6.929, 2.809, 23.408], [6.298, 7.929, 16.296], [9.718, 1.495, 14.566], [0.535, 8.057, 23.828], [4.342, 8.06, 22.303], [5.456, 9.81, 22.018], [4.131, 4.586, 20.153], [2.881, 3.016, 19.654], [9.308, 1.647, 12.639], [0.535, 1.059, 23.83], [8.176, 6.312, 21.821], [9.736, 6.534, 18.198], [1.694, 7.856, 19.689], [5.648, 7.884, 18.264], [2.976, 4.562, 23.78], [8.298, 6.373, 19.7], [0.205, 6.305, 22.018], [0.222, 3.264, 14.52], [4.254, 8.046, 20.139], [8.742, 5.064, 15.998], [7.774, 10.023, 19.734], [9.414, 8.136, 20.207], [0.207, 2.809, 22.017], [2.926, 9.808, 21.82], [1.102, 10.281, 18.91], [9.592, 4.557, 22.304], [9.112, 3.057, 17.92], [4.972, 0.334, 16.058], [10.139, 1.226, 18.251], [10.262, 9.942, 14.298], [8.226, 1.062, 23.779], [1.678, 9.807, 23.405], [0.08, 8.426, 18.562], [1.091, 2.601, 18.719], [3.724, 9.436, 17.984], [9.592, 1.059, 22.304], [5.784, 1.059, 23.833], [6.928, 6.309, 23.406], [5.211, 0.958, 18.301], [2.977, 8.059, 23.778], [3.063, 6.303, 19.727], [2.976, 1.06, 23.773], [3.762, 8.463, 15.391], [8.223, 4.56, 23.776], [4.342, 4.56, 22.304], [6.432, 2.127, 17.165], [8.227, 8.059, 23.78], [8.176, 9.81, 21.822], [7.369, 4.04, 16.998], [5.456, 2.809, 22.019], [2.927, 6.309, 21.821], [5.785, 8.062, 23.83], [3.779, 2.547, 17.964], [0.203, 9.808, 22.018], [6.96, 7.932, 19.732], [4.344, 1.059, 22.302], [6.93, 9.809, 23.409], [5.456, 6.311, 22.016], [0.903, 4.716, 16.571], [10.283, 4.846, 15.171], [9.115, 9.784, 17.993], [8.074, 2.221, 15.329], [9.447, 4.757, 20.152], [10.253, 6.323, 14.263], [7.005, 5.572, 18.333], [0.328, 1.25, 16.334], [3.117, 6.948, 11.954], [8.732, 8.005, 15.272], [5.456, 9.224, 15.324], [3.51, 4.015, 14.759], [2.274, 2.735, 16.065], [7.143, 10.192, 15.081], [2.945, 8.184, 16.857], [5.492, 2.312, 14.348], [6.293, 9.728, 18.187], [6.747, 5.393, 10.856], [5.43, 4.722, 13.093], [1.515, 8.183, 13.091], [6.481, 1.351, 15.461], [10.068, 6.39, 11.807]]}, "run_times": ["melt and quench of 2 cells with the learned potential PET-MAD, 64 runs (166 atoms): 2,904 to 7,029 s each on 4 vCPUs (AMD EPYC, Intel Xeon).", "r²SCAN relaxation, 128 runs (166 atoms): 100 to 1,535 s each on 16 vCPUs (AMD EPYC, Intel Xeon).", "HSE06 single point, 4 runs (166 atoms): 404 to 807 s each on 16 vCPUs (AMD EPYC, Intel Xeon)."]}